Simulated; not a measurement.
{"formula": "RbIn2CrBr6", "space_group": "P2_1/c", "property": "orbital make-up of the electronic states", "method": {"name": "r²SCAN+U+rVV10 (U = 1 eV on Cr), with Löwdin's projections of the states", "program": "our DFT code", "known_error": "In our tests on eleven compounds of Cr to Ni, VASP's U, which acts on other orbitals than our DFT code's, gave the d states 1 to 9 points more of the valence edge, in one made the lowest empty state another band's, and moved the d states' centre up by up to 0.4 eV and the anion's p down by up to 0.6 in the five where those were compared, while another choice of orbitals often changes a share by 10 to 60% of itself."}, "notes": ["Our DFT code projects the states on free atoms' orbitals, made orthogonal by Löwdin's method, and our own script averages over energy, so counts and shares are approximate.", "A shell's centre is the mean energy of the middle 80% of its filled states, over all its element's atoms, and its marks are the means around their 10% and 90% points. Its count includes its share of the bonds, so a formally empty shell has one too.", "Energies are from the valence-band top, and states are counted down to −17 eV. A shell may have gaps between its marks, so its centre is a mean and needn't be a level. Weight in a distant band can pull a mark far out, and the centre too.", "The U lowers the filled states of the shell that it acts on and raises the empty ones, so these figures depend on its size.", "The shares of the highest filled and the lowest empty state are means over any states that are degenerate with them. Those within 0.3 eV can differ, since a flatter band nearby can outweigh that state.", "The rest of the states lies in shells that aren't named, such as most elements' outer s, or in no orbital, as between the atoms. Most metals' empty p shells aren't projected on, so their neighbours' counts and shares take in part of that weight.", "These states are calculated without spin–orbit coupling, which would split Br 4p, In 5p and Rb 4p.", "The remaining notes are on the crystal's structure and ground state.", "In our tests on five chlorides and bromides, the gap in r²SCAN with a U was up to 1.5 eV too narrow.", "r²SCAN+U+rVV10 can choose the wrong magnetic order, or give one to a crystal that really has none."], "structure": {"cell": {"a": 6.98, "b": 8.751, "c": 11.992, "beta": 119.03}, "sites": [["Rb", "2a", 0, 0, 0], ["In", "4e", 0.1965, 0.0705, 0.7398], ["Cr", "2d", 0.5, 0, 0.5], ["Br", "4e", 0.1697, 0.1459, 0.4767], ["Br", "4e", 0.2689, 0.7371, 0.903], ["Br", "4e", 0.4245, 0.0933, 0.2834]], "relaxed_in": "r²SCAN+U+rVV10 (U = 1 eV on Cr)", "starting_structure": "a calculated one from the Alexandria database"}, "values": {"filled_shells": {"Rb 4p": {"electrons_per_atom": 6.0, "centre_eV": -10.54, "lower_mark_eV": -10.6, "upper_mark_eV": -10.5}, "In 5s": {"electrons_per_atom": 1.9, "centre_eV": -2.41, "lower_mark_eV": -4.9, "upper_mark_eV": -0.2}, "In 5p": {"electrons_per_atom": 0.9, "centre_eV": null, "lower_mark_eV": null, "upper_mark_eV": -1.0}, "Cr 3d": {"electrons_per_atom": 4.5, "centre_eV": -3.02, "lower_mark_eV": -4.7, "upper_mark_eV": -1.6}, "Br 4p": {"electrons_per_atom": 5.4, "centre_eV": -2.59, "lower_mark_eV": -4.3, "upper_mark_eV": -1.2}}, "shares_within_0.3_eV_of_the_valence_band_top_percent": {"Br 4p": 46, "In 5s": 43, "In 5p": 5, "Cr 3d": 4, "the rest": 2}, "shares_within_0.3_eV_of_the_conduction_band_bottom_percent": {"Cr 3d": 55, "Br 4p": 36, "In 5p": 2, "In 5s": 2, "the rest": 5}, "shares_of_the_highest_filled_state_percent": {"Br 4p": 46, "In 5s": 44, "In 5p": 5, "Cr 3d": 3, "the rest": 2}, "shares_of_the_lowest_empty_state_percent": {"Cr 3d": 56, "Br 4p": 31, "In 5p": 5, "In 5s": 1, "the rest": 7}, "other_spins_edge_below_the_valence_band_top_eV": 0.04, "other_spins_edge_above_the_conduction_band_bottom_eV": 1.42, "top_and_bottom_have_opposite_spins": false}, "ground_state": {"method": "r²SCAN+U+rVV10", "program": "our DFT code", "energy_above_hull_meV_per_atom": 71, "magnetic_order": "ferromagnetic"}, "notes_on_the_results": {"notes": ["Part of In 5p lies far down, among the s bands, which pull its lower mark down to −14.9 eV, and can pull its centre too, which comes out at −4.54 eV, so neither is given as a value.", "The highest energy at which Rb 4p holds most of the states is −10.50 eV, and the next band begins 5.25 eV above that."]}, "run_times": {"this_property": ["Our DFT code, r²SCAN+U+rVV10 single point with density of states (20 atoms, 36 k-points, 336-point k-mesh for the density of states, spin-polarised): 2.1 min on 16 vCPUs (Intel Xeon)."]}}